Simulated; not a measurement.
{"series": "added Br (1/4 for each (1×1) cell), on bare (100) faces of the class: group IV", "what_changes": "the material, and with it the slab's cell and thickness", "about": "These values are gathered from the members' own records, and the series may have further members that aren't given here. A pair of members is compared in the methods that have both. The methods disagree on it if two put it in opposite orders, each by more than any stated margin, and it's otherwise too close to tell if one is within that margin. Signs are counted likewise. A percentage is null where the mean size is within the margin. Agreement between methods doesn't show that they're right.", "quantities": [{"quantity": "the mean energy of 1/2 Br₂(g) → Br(surface), in eV", "methods_and_checks": ["r²SCAN+rVV10, on the lowest structures that a search on learned potentials and DFT's relaxations found. A mean or a change counts from the starting surface. RPBE, rev-vdW-DF2 and HSE06 are single points on the r²SCAN+rVV10 structures and lattice, and of those only rev-vdW-DF2 has dispersion. The cell keeps the untreated lattice, so a modified layer can be strained. Energies have no zero-point, thermal or spin–orbit terms, and none is a barrier. Against measurements, r²SCAN+rVV10 overbound atoms on metals by a mean 12% of their bonds (28% for halogens), where RPBE erred by 5%, and its shifts of levels were off by 38%. Both missed our marks. No binding energy was checked on a semiconductor."], "members": [{"member": "bare Ge(100), with buckled dimers (p(2×2)), at 1.6 per nm²", "note": "The added atoms lie on the surface, and break none of its back bonds.", "r²SCAN+rVV10": -2.02, "RPBE": -1.55, "rev-vdW-DF2": -1.78, "HSE06": -1.84}, {"member": "bare Si(100), with buckled dimers (p(2×2)), at 1.7 per nm²", "note": "The added atoms lie on the surface, and break none of its back bonds.", "r²SCAN+rVV10": -2.47, "RPBE": -2.0, "rev-vdW-DF2": -2.25, "HSE06": -2.3}, {"member": "bare Si₀.₅Ge₀.₅(100), with buckled dimers (p(2×2)), at 1.6 per nm²", "note": "The added atoms lie on the surface, and break none of its back bonds.", "r²SCAN+rVV10": -2.21, "RPBE": -1.73, "rev-vdW-DF2": -1.99, "HSE06": -2.01}], "agreement": {"margin": 0.03, "all methods": {"on_each_member's_sign": {"agree": 3, "disagree": 0}, "on_each_pair's_order": {"agree": 3, "disagree": 0}}, "RPBE against r²SCAN+rVV10": {"on_each_member's_sign": {"agree": 3, "disagree": 0}, "on_each_pair's_order": {"agree": 3, "disagree": 0}, "mean_difference": 0.473, "mean_absolute_difference_as_percent_of_the_mean_size": 21.2, "mean_absolute_difference_in_changes_between_members_as_percent_of_their_mean_size": 2.2}, "rev-vdW-DF2 against r²SCAN+rVV10": {"on_each_member's_sign": {"agree": 3, "disagree": 0}, "on_each_pair's_order": {"agree": 3, "disagree": 0}, "mean_difference": 0.227, "mean_absolute_difference_as_percent_of_the_mean_size": 10.1, "mean_absolute_difference_in_changes_between_members_as_percent_of_their_mean_size": 4.4}, "HSE06 against r²SCAN+rVV10": {"on_each_member's_sign": {"agree": 3, "disagree": 0}, "on_each_pair's_order": {"agree": 3, "disagree": 0}, "mean_difference": 0.183, "mean_absolute_difference_as_percent_of_the_mean_size": 8.2, "mean_absolute_difference_in_changes_between_members_as_percent_of_their_mean_size": 6.7}}}, {"quantity": "the rise of the vacuum level over the slab's inside, in eV", "methods_and_checks": ["r²SCAN+rVV10, on the lowest structures that a search on learned potentials and DFT's relaxations found. A mean or a change counts from the starting surface. RPBE, rev-vdW-DF2 and HSE06 are single points on the r²SCAN+rVV10 structures and lattice, and of those only rev-vdW-DF2 has dispersion. The cell keeps the untreated lattice, so a modified layer can be strained. Energies have no zero-point, thermal or spin–orbit terms, and none is a barrier. Against measurements, r²SCAN+rVV10 overbound atoms on metals by a mean 12% of their bonds (28% for halogens), where RPBE erred by 5%, and its shifts of levels were off by 38%. Both missed our marks. No binding energy was checked on a semiconductor."], "members": [{"member": "bare Ge(100), with buckled dimers (p(2×2)), at 1.6 per nm²", "r²SCAN+rVV10": 0.46, "RPBE": 0.47, "rev-vdW-DF2": 0.47, "HSE06": 0.5}, {"member": "bare Si(100), with buckled dimers (p(2×2)), at 1.7 per nm²", "r²SCAN+rVV10": 0.2, "RPBE": 0.2, "rev-vdW-DF2": 0.21, "HSE06": 0.23}, {"member": "bare Si₀.₅Ge₀.₅(100), with buckled dimers (p(2×2)), at 1.6 per nm²", "r²SCAN+rVV10": 0.34, "RPBE": 0.34, "rev-vdW-DF2": 0.35, "HSE06": 0.38}], "agreement": {"margin": 0.03, "all methods": {"on_each_member's_sign": {"agree": 3, "disagree": 0}, "on_each_pair's_order": {"agree": 3, "disagree": 0}}, "RPBE against r²SCAN+rVV10": {"on_each_member's_sign": {"agree": 3, "disagree": 0}, "on_each_pair's_order": {"agree": 3, "disagree": 0}, "mean_difference": 0.00333, "mean_absolute_difference_as_percent_of_the_mean_size": 1.0, "mean_absolute_difference_in_changes_between_members_as_percent_of_their_mean_size": 3.8}, "rev-vdW-DF2 against r²SCAN+rVV10": {"on_each_member's_sign": {"agree": 3, "disagree": 0}, "on_each_pair's_order": {"agree": 3, "disagree": 0}, "mean_difference": 0.01, "mean_absolute_difference_as_percent_of_the_mean_size": 3.0, "mean_absolute_difference_in_changes_between_members_as_percent_of_their_mean_size": 0.0}, "HSE06 against r²SCAN+rVV10": {"on_each_member's_sign": {"agree": 3, "disagree": 0}, "on_each_pair's_order": {"agree": 3, "disagree": 0}, "mean_difference": 0.0367, "mean_absolute_difference_as_percent_of_the_mean_size": 11.0, "mean_absolute_difference_in_changes_between_members_as_percent_of_their_mean_size": 3.8}}}]}